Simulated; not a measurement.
{"material": "amorphous Al₀.₆Sc₀.₄O₁.₅ on GaSb", "family": "amorphous insulators on silicon, germanium and other cubic channels", "design": {"channel": "GaSb", "host": "Al", "guest": "Sc", "share": 0.4, "nitrogen": 0}, "what": "one periodic stack of amorphous Al₀.₆Sc₀.₄O₁.₅ and GaSb(001), with two interfaces", "formula": "Al42Ga48Sc28O117Sb40", "method": "A stack is periodic, with two abrupt interfaces on GaSb(001), and has no native oxide, interlayer, hydrogen or fixed charge. Both of the channel's faces end in Ga. The insulator has just enough extra anions to take the electrons of the faces' cut bonds. The insulator was melted and quenched between the faces by the learned potential PET-MAD, with every mass set to 25 u, under restraints that keep the channel whole, its back bonds free of anions, the anions apart and the film unpolarised. Then r²SCAN relaxed it for up to about eight steps at one k-point, with the channel's inner planes held, and lined up the two sides by the potentials at their atoms. The insulator's edges are medians over 6 cells of the glass alone, which PET-MAD quenched and r²SCAN relaxed. They are from PBE0 with 1/ε∞ of exact exchange, in one snapshot of PET-MAD's zero-point and 300 K vibrations. The channel's edges are HSE06's at r²SCAN's lattice, with the valence edge raised as spin–orbit coupling raises r²SCAN's. The code is our DFT code, but for the channel's lattice and spin–orbit shift and the glass's ε∞, which are VASP's.", "check_against_measurements": {"summary": "This method failed its check, against internal photoemission from one group on 12 channels and photoemission from seven groups on silicon. Between channels, a change in the insulator's conduction edge over the channel's valence edge was 0.68 eV off (root mean square), where 0.5 was allowed and predicting no change gives 0.70. A change of insulator was 0.69 eV off for electrons, against 0.64, and 0.87 for holes, against 0.92. Without silica, both were about twice as far off as predicting no change. Against internal photoemission, the conduction edges of insulators other than silica lay 0.5 eV too low on silicon, on average, and 0.5 eV too high on germanium. Barriers for holes were 0.7 eV too high on average, and Al₂O₃'s and HfO₂'s on silicon 0.9 to 2.3 eV too high. Nine of the alloy channels weren't compared, SiGe among them. The channel's gap, which the barrier for electrons subtracts, is unchecked, as are the density, the permittivity and the bonds.", "properties": {}}, "caveats": ["The potential feels no long-range field, and it sets where the ions near the interface end up, and so the interface's dipole. Melting eight pairs again in r²SCAN moved their mean barriers by up to 0.7 eV, and the standard errors leave that out.", "A stack has a gap if r²SCAN gives it over 0.3 eV at its one k-point. The others are averaged in, and the mean is unsound if they are the majority.", "By our own rule, a cell is partly crystallised if its cations' strongest Bragg peak is over half a perfect crystal's. Glassy ones have 0.15 to 0.4 of it, and some lie between.", "The hybrid's gaps of these glasses can miss those of real films by about 2 eV either way. Silica's is 9.9 eV against a measured 8.9 (Afanas'ev and Stesmans, 2000)."], "against_photoemission": "This very pair wasn't compared. In the check's Al₂O₃ on GaSb, the insulator's conduction edge over the channel's valence edge is within 0.1 eV of one group's measured value, and the barrier for holes is 1.14 eV above what follows from that group's gap of the insulator. This design may miss by another amount.", "this_stack": {"electron_barrier_ev": 2.514, "hole_barrier_ev": 3.485, "r2scan_gap_at_one_k_point_ev": 1.13}, "mean_of_all_stacks": {"electron_barrier_ev": 2.266, "hole_barrier_ev": 3.733, "percent_with_a_gap": 100.0}, "partly_crystallised": false, "strongest_bragg_peak_of_the_cations": 0.22, "mean_atom_of_the_channel_faces": {"bonds_to_insulator_anions": 2.062, "bonds_to_insulator_cations": 0.25, "bonds_along_the_face": 0.0, "share_with_under_four_bonds": 0.062}, "largest_force_left_ev_angstrom": 0.119, "quench_ps": 14.1, "structure_from_learned_potential": {"lattice_angstrom": [[12.272, 0.0, 0.0], [0.0, 12.272, 0.0], [0.0, 0.0, 34.235]], "sites_fractional": [["Ga", 0.9693, 0.0461, 0.4611], ["Ga", 0.3062, 0.2979, 0.4515], ["Ga", 0.0333, 0.5385, 0.4421], ["Ga", 0.2146, 0.7487, 0.4521], ["Ga", 0.5201, 0.0377, 0.4514], ["Ga", 0.7379, 0.2347, 0.4508], ["Ga", 0.4972, 0.5029, 0.4397], ["Ga", 0.6975, 0.7097, 0.4464], ["Sb", 0.1398, 0.3803, 0.4061], ["Sb", 0.3796, 0.1367, 0.4047], ["Sb", 0.1039, 0.8928, 0.4114], ["Sb", 0.3606, 0.6358, 0.4043], ["Sb", 0.6277, 0.3701, 0.4026], ["Sb", 0.8692, 0.1331, 0.4014], ["Sb", 0.6138, 0.8767, 0.4064], ["Sb", 0.8682, 0.63, 0.4041], ["Ga", 0.0057, 0.2556, 0.3597], ["Ga", 0.245, 0.9992, 0.3627], ["Ga", 0.9997, 0.7584, 0.3611], ["Ga", 0.2532, 0.5032, 0.3579], ["Ga", 0.502, 0.2509, 0.3573], ["Ga", 0.7475, 0.9948, 0.3597], ["Ga", 0.4949, 0.7505, 0.3594], ["Ga", 0.7524, 0.4983, 0.3588], ["Sb", 0.125, 0.125, 0.3137], ["Sb", 0.375, 0.375, 0.3137], ["Sb", 0.125, 0.625, 0.3137], ["Sb", 0.375, 0.875, 0.3137], ["Sb", 0.625, 0.125, 0.3137], ["Sb", 0.875, 0.375, 0.3137], ["Sb", 0.625, 0.625, 0.3137], ["Sb", 0.875, 0.875, 0.3137], ["Ga", 0.0, 0.0, 0.2689], ["Ga", 0.25, 0.25, 0.2689], ["Ga", 0.0, 0.5, 0.2689], ["Ga", 0.25, 0.75, 0.2689], ["Ga", 0.5, 0.0, 0.2689], ["Ga", 0.75, 0.25, 0.2689], ["Ga", 0.5, 0.5, 0.2689], ["Ga", 0.75, 0.75, 0.2689], ["Sb", 0.125, 0.375, 0.224], ["Sb", 0.375, 0.125, 0.224], ["Sb", 0.125, 0.875, 0.224], ["Sb", 0.375, 0.625, 0.224], ["Sb", 0.625, 0.375, 0.224], ["Sb", 0.875, 0.125, 0.224], ["Sb", 0.625, 0.875, 0.224], ["Sb", 0.875, 0.625, 0.224], ["Ga", 0.0, 0.25, 0.1792], ["Ga", 0.25, 0.0, 0.1792], ["Ga", 0.0, 0.75, 0.1792], ["Ga", 0.25, 0.5, 0.1792], ["Ga", 0.5, 0.25, 0.1792], ["Ga", 0.75, 0.0, 0.1792], ["Ga", 0.5, 0.75, 0.1792], ["Ga", 0.75, 0.5, 0.1792], ["Sb", 0.125, 0.125, 0.1344], ["Sb", 0.375, 0.375, 0.1344], ["Sb", 0.125, 0.625, 0.1344], ["Sb", 0.375, 0.875, 0.1344], ["Sb", 0.625, 0.125, 0.1344], ["Sb", 0.875, 0.375, 0.1344], ["Sb", 0.625, 0.625, 0.1344], ["Sb", 0.875, 0.875, 0.1344], ["Ga", 0.0098, 0.9881, 0.0873], ["Ga", 0.2583, 0.2423, 0.0909], ["Ga", 0.0053, 0.4939, 0.0894], ["Ga", 0.2522, 0.7499, 0.0885], ["Ga", 0.504, 0.9998, 0.0876], ["Ga", 0.7569, 0.2414, 0.089], ["Ga", 0.5097, 0.4929, 0.0925], ["Ga", 0.7664, 0.7396, 0.0897], ["Sb", 0.1478, 0.3782, 0.0484], ["Sb", 0.3863, 0.1332, 0.0421], ["Sb", 0.1366, 0.867, 0.0376], ["Sb", 0.3897, 0.6184, 0.05], ["Sb", 0.6439, 0.383, 0.0464], ["Sb", 0.8913, 0.1239, 0.0423], ["Sb", 0.6486, 0.8741, 0.0452], ["Sb", 0.8808, 0.6098, 0.0423], ["Ga", 0.0476, 0.2389, 0.0051], ["Ga", 0.2404, 0.0335, 0.9972], ["Ga", 0.0523, 0.6798, 0.0013], ["Ga", 0.2888, 0.4903, 0.0002], ["Ga", 0.4884, 0.3032, 0.0047], ["Ga", 0.8064, 0.9624, 0.0008], ["Ga", 0.5413, 0.7177, 0.0105], ["Ga", 0.743, 0.4985, 0.9889], ["O", 0.376, 0.3795, 0.9776], ["Sc", 0.5323, 0.8962, 0.9321], ["Sc", 0.5258, 0.7262, 0.8614], ["O", 0.3885, 0.9883, 0.711], ["O", 0.283, 0.3461, 0.6455], ["O", 0.3688, 0.2822, 0.8078], ["O", 0.5427, 0.8557, 0.6126], ["Al", 0.8697, 0.8286, 0.6154], ["O", 0.1445, 0.3714, 0.8539], ["Al", 0.6404, 0.5858, 0.516], ["Sc", 0.4262, 0.3701, 0.5276], ["O", 0.8298, 0.6568, 0.8986], ["O", 0.1536, 0.4653, 0.7025], ["O", 0.8096, 0.563, 0.8115], ["O", 0.5867, 0.584, 0.7066], ["Al", 0.6151, 0.6026, 0.9332], ["Sc", 0.5042, 0.2311, 0.8348], ["Sc", 0.296, 0.4918, 0.6689], ["O", 0.4124, 0.4025, 0.4679], ["O", 0.1275, 0.1254, 0.9833], ["O", 0.4084, 0.6313, 0.8346], ["O", 0.8241, 0.2921, 0.4901], ["O", 0.4655, 0.5147, 0.6378], ["O", 0.821, 0.9468, 0.8088], ["O", 0.9183, 0.7336, 0.8207], ["O", 0.3961, 0.1736, 0.8709], ["O", 0.174, 0.0253, 0.6165], ["O", 0.7682, 0.2168, 0.6796], ["Al", 0.4061, 0.5859, 0.7854], ["O", 0.6905, 0.6822, 0.6388], ["O", 0.6869, 0.4619, 0.6612], ["O", 0.3141, 0.8773, 0.6266], ["Al", 0.8779, 0.493, 0.7267], ["Sc", 0.6772, 0.5378, 0.7674], ["O", 0.1084, 0.6508, 0.4734], ["Al", 0.6419, 0.2171, 0.5781], ["O", 0.6494, 0.1101, 0.47], ["Sc", 0.8744, 0.4236, 0.521], ["Al", 0.2413, 0.2458, 0.681], ["O", 0.0436, 0.142, 0.4937], ["O", 0.6312, 0.7487, 0.9255], ["O", 0.0659, 0.5508, 0.8194], ["O", 0.534, 0.8577, 0.8277], ["O", 0.5625, 0.3059, 0.6712], ["Sc", 0.8352, 0.2554, 0.7337], ["O", 0.7721, 0.1597, 0.7708], ["O", 0.9846, 0.488, 0.8978], ["Sc", 0.324, 0.1046, 0.7512], ["O", 0.4481, 0.0061, 0.4956], ["Sc", 0.0917, 0.1639, 0.9227], ["O", 0.6312, 0.6153, 0.9854], ["O", 0.373, 0.3877, 0.8848], ["Al", 0.5289, 0.9562, 0.7152], ["O", 0.6297, 0.0947, 0.6086], ["Sc", 0.5026, 0.5567, 0.5838], ["Al", 0.368, 0.745, 0.9416], ["O", 0.7018, 0.7555, 0.8489], ["O", 0.905, 0.8824, 0.8813], ["Sc", 0.3627, 0.243, 0.6058], ["Al", 0.6422, 0.8145, 0.6479], ["Al", 0.351, 0.0715, 0.9065], ["Sc", 0.6772, 0.847, 0.7977], ["O", 0.2387, 0.0077, 0.5358], ["O", 0.9581, 0.0728, 0.6518], ["O", 0.5241, 0.5844, 0.8955], ["O", 0.5592, 0.0785, 0.8337], ["O", 0.2953, 0.8131, 0.4884], ["O", 0.5597, 0.2711, 0.9582], ["Al", 0.66, 0.3244, 0.9241], ["O", 0.6074, 0.6778, 0.5569], ["O", 0.9818, 0.2811, 0.8863], ["Sc", 0.3936, 0.3675, 0.7579], ["O", 0.2896, 0.2556, 0.5024], ["O", 0.3385, 0.6063, 0.9414], ["O", 0.758, 0.5265, 0.5374], ["O", 0.3855, 0.6726, 0.5844], ["O", 0.4136, 0.4381, 0.7062], ["O", 0.2358, 0.2727, 0.7327], ["Sc", 0.3659, 0.5467, 0.8844], ["Al", 0.181, 0.6384, 0.9364], ["O", 0.1446, 0.1606, 0.8564], ["Sc", 0.4166, 0.2819, 0.9243], ["Al", 0.0525, 0.4029, 0.6735], ["O", 0.0681, 0.3171, 0.7881], ["Sc", 0.5278, 0.9958, 0.5781], ["O", 0.4192, 0.6869, 0.7501], ["O", 0.1694, 0.5812, 0.985], ["O", 0.57, 0.8231, 0.6949], ["O", 0.2914, 0.4957, 0.7768], ["O", 0.5011, 0.258, 0.5671], ["Al", 0.2765, 0.5777, 0.5822], ["Sc", 0.2724, 0.2752, 0.8556], ["O", 0.0934, 0.2638, 0.6607], ["Sc", 0.1324, 0.4673, 0.7674], ["O", 0.9292, 0.0997, 0.917], ["O", 0.6047, 0.5902, 0.4644], ["O", 0.3063, 0.9841, 0.9513], ["O", 0.0691, 0.922, 0.8236], ["O", 0.8014, 0.6058, 0.7147], ["Al", 0.6178, 0.0824, 0.8827], ["Al", 0.0443, 0.2603, 0.839], ["O", 0.495, 0.052, 0.9163], ["O", 0.018, 0.1349, 0.5749], ["O", 0.2153, 0.2477, 0.5773], ["O", 0.6687, 0.9572, 0.9048], ["O", 0.775, 0.4114, 0.7501], ["Al", 0.0307, 0.0262, 0.6098], ["O", 0.9179, 0.6891, 0.6243], ["O", 0.4571, 0.8005, 0.9761], ["O", 0.6673, 0.465, 0.9382], ["Sc", 0.8066, 0.6311, 0.5826], ["O", 0.0344, 0.4446, 0.6243], ["O", 0.214, 0.5856, 0.6282], ["O", 0.9993, 0.4866, 0.4914], ["Al", 0.6819, 0.7991, 0.541], ["O", 0.3564, 0.0152, 0.7977], ["O", 0.9294, 0.3915, 0.6974], ["Al", 0.8655, 0.1878, 0.8832], ["O", 0.5434, 0.4829, 0.5315], ["O", 0.3941, 0.8912, 0.5591], ["Sc", 0.1782, 0.1582, 0.5281], ["O", 0.9589, 0.3256, 0.5544], ["O", 0.7612, 0.8996, 0.645], ["Sc", 0.0523, 0.5986, 0.607], ["O", 0.4573, 0.2092, 0.7404], ["O", 0.9762, 0.903, 0.5992], ["Al", 0.929, 0.3682, 0.9255], ["Al", 0.7007, 0.3223, 0.6531], ["Al", 0.2795, 0.9764, 0.5855], ["O", 0.1607, 0.6006, 0.5546], ["O", 0.9861, 0.5508, 0.753], ["O", 0.2275, 0.7787, 0.9354], ["Al", 0.5025, 0.189, 0.6924], ["Sc", 0.7315, 0.0701, 0.6545], ["O", 0.0303, 0.6753, 0.9455], ["O", 0.3725, 0.1748, 0.6661], ["O", 0.646, 0.9387, 0.5356], ["Al", 0.9386, 0.8779, 0.8308], ["O", 0.647, 0.7103, 0.767], ["Al", 0.4096, 0.8036, 0.6], ["O", 0.2727, 0.1931, 0.9241], ["O", 0.1924, 0.5759, 0.8904], ["O", 0.7178, 0.3075, 0.604], ["Al", 0.0595, 0.5938, 0.5195], ["Al", 0.9497, 0.9611, 0.9209], ["O", 0.0185, 0.2935, 0.9567], ["Al", 0.8129, 0.0952, 0.8134], ["Al", 0.7171, 0.0467, 0.511], ["Al", 0.5437, 0.709, 0.7298], ["O", 0.5881, 0.2539, 0.8859], ["O", 0.7993, 0.2937, 0.9163], ["O", 0.1861, 0.1023, 0.6915], ["Sc", 0.3019, 0.016, 0.6613], ["O", 0.7202, 0.7297, 0.4985], ["O", 0.2732, 0.9753, 0.8785], ["Sc", 0.1913, 0.017, 0.8271], ["O", 0.7496, 0.1217, 0.8617], ["O", 0.8746, 0.4855, 0.9586], ["O", 0.7321, 0.1552, 0.5439], ["Al", 0.5339, 0.4579, 0.6781], ["O", 0.1755, 0.1042, 0.7768], ["O", 0.7898, 0.7892, 0.5739], ["Al", 0.1122, 0.215, 0.7563], ["O", 0.5724, 0.9508, 0.7636], ["O", 0.3556, 0.4636, 0.5677], ["O", 0.856, 0.9017, 0.9559], ["O", 0.4299, 0.8054, 0.9004], ["Al", 0.8095, 0.665, 0.8477], ["O", 0.9273, 0.1695, 0.8315], ["O", 0.385, 0.0725, 0.5997], ["Al", 0.0964, 0.4988, 0.8654], ["Al", 0.9269, 0.5897, 0.9271], ["Al", 0.9491, 0.6045, 0.7981], ["Sc", 0.7626, 0.8263, 0.9059], ["Sc", 0.9074, 0.1773, 0.5316], ["Al", 0.0444, 0.1382, 0.6831], ["Al", 0.4897, 0.9774, 0.8063], ["Al", 0.7089, 0.5937, 0.6779], ["O", 0.0886, 0.9719, 0.9265], ["Sc", 0.0663, 0.2901, 0.597], ["O", 0.5887, 0.066, 0.6878], ["O", 0.8563, 0.0322, 0.4988], ["O", 0.5198, 0.4843, 0.7801], ["O", 0.9956, 0.1833, 0.728], ["Al", 0.2131, 0.9133, 0.9196], ["O", 0.9549, 0.5936, 0.5563], ["Al", 0.3421, 0.9253, 0.5116]]}, "structure_after_r2scan": {"lattice_angstrom": [[12.272, 0.0, 0.0], [0.0, 12.272, 0.0], [0.0, 0.0, 34.235]], "sites_fractional": [["Ga", 0.9595, 0.0427, 0.4602], ["Ga", 0.2989, 0.2971, 0.4485], ["Ga", 0.0262, 0.5374, 0.4406], ["Ga", 0.2063, 0.7448, 0.4502], ["Ga", 0.5113, 0.034, 0.4526], ["Ga", 0.7285, 0.2313, 0.4499], ["Ga", 0.4884, 0.5005, 0.4384], ["Ga", 0.692, 0.7044, 0.4465], ["Sb", 0.1349, 0.3817, 0.405], ["Sb", 0.3758, 0.1342, 0.4044], ["Sb", 0.0965, 0.8919, 0.4108], ["Sb", 0.3547, 0.635, 0.4035], ["Sb", 0.6219, 0.3693, 0.4023], ["Sb", 0.8634, 0.1332, 0.4007], ["Sb", 0.6086, 0.8736, 0.4078], ["Sb", 0.8626, 0.6293, 0.4035], ["Ga", 0.0032, 0.2538, 0.3594], ["Ga", 0.2422, 0.9966, 0.3624], ["Ga", 0.9963, 0.7563, 0.3604], ["Ga", 0.2515, 0.5014, 0.3569], ["Ga", 0.4998, 0.2481, 0.3569], ["Ga", 0.7439, 0.9914, 0.36], ["Ga", 0.4927, 0.7492, 0.3593], ["Ga", 0.7497, 0.4954, 0.3584], ["Sb", 0.125, 0.125, 0.3137], ["Sb", 0.375, 0.375, 0.3137], ["Sb", 0.125, 0.625, 0.3137], ["Sb", 0.375, 0.875, 0.3137], ["Sb", 0.625, 0.125, 0.3137], ["Sb", 0.875, 0.375, 0.3137], ["Sb", 0.625, 0.625, 0.3137], ["Sb", 0.875, 0.875, 0.3137], ["Ga", 0.0, 0.0, 0.2689], ["Ga", 0.25, 0.25, 0.2689], ["Ga", 0.0, 0.5, 0.2689], ["Ga", 0.25, 0.75, 0.2689], ["Ga", 0.5, 0.0, 0.2689], ["Ga", 0.75, 0.25, 0.2689], ["Ga", 0.5, 0.5, 0.2689], ["Ga", 0.75, 0.75, 0.2689], ["Sb", 0.125, 0.375, 0.224], ["Sb", 0.375, 0.125, 0.224], ["Sb", 0.125, 0.875, 0.224], ["Sb", 0.375, 0.625, 0.224], ["Sb", 0.625, 0.375, 0.224], ["Sb", 0.875, 0.125, 0.224], ["Sb", 0.625, 0.875, 0.224], ["Sb", 0.875, 0.625, 0.224], ["Ga", 0.0, 0.25, 0.1792], ["Ga", 0.25, 0.0, 0.1792], ["Ga", 0.0, 0.75, 0.1792], ["Ga", 0.25, 0.5, 0.1792], ["Ga", 0.5, 0.25, 0.1792], ["Ga", 0.75, 0.0, 0.1792], ["Ga", 0.5, 0.75, 0.1792], ["Ga", 0.75, 0.5, 0.1792], ["Sb", 0.125, 0.125, 0.1344], ["Sb", 0.375, 0.375, 0.1344], ["Sb", 0.125, 0.625, 0.1344], ["Sb", 0.375, 0.875, 0.1344], ["Sb", 0.625, 0.125, 0.1344], ["Sb", 0.875, 0.375, 0.1344], ["Sb", 0.625, 0.625, 0.1344], ["Sb", 0.875, 0.875, 0.1344], ["Ga", 0.0055, 0.9906, 0.0871], ["Ga", 0.252, 0.2486, 0.0895], ["Ga", 0.0029, 0.4947, 0.0883], ["Ga", 0.2463, 0.754, 0.0886], ["Ga", 0.4992, 0.0047, 0.0873], ["Ga", 0.7535, 0.2428, 0.0887], ["Ga", 0.507, 0.4941, 0.0919], ["Ga", 0.7605, 0.745, 0.0894], ["Sb", 0.1449, 0.3847, 0.0448], ["Sb", 0.3769, 0.1343, 0.0405], ["Sb", 0.1272, 0.8675, 0.0369], ["Sb", 0.3767, 0.6165, 0.0512], ["Sb", 0.6336, 0.3778, 0.045], ["Sb", 0.8853, 0.1247, 0.0418], ["Sb", 0.6379, 0.8764, 0.0442], ["Sb", 0.8668, 0.6084, 0.0423], ["Ga", 0.0377, 0.2417, 0.0046], ["Ga", 0.2272, 0.0352, 0.9965], ["Ga", 0.0319, 0.6845, 0.0015], ["Ga", 0.2852, 0.5087, 0.9928], ["Ga", 0.4772, 0.3016, 0.0015], ["Ga", 0.794, 0.9658, 0.0007], ["Ga", 0.524, 0.7202, 0.0128], ["Ga", 0.7257, 0.4984, 0.9891], ["O", 0.3687, 0.3862, 0.9753], ["Sc", 0.5162, 0.8842, 0.9325], ["Sc", 0.4996, 0.7186, 0.8591], ["O", 0.3613, 0.9717, 0.7088], ["O", 0.2559, 0.3312, 0.6438], ["O", 0.3512, 0.2774, 0.8087], ["O", 0.5237, 0.8491, 0.61], ["Al", 0.8508, 0.8191, 0.6151], ["O", 0.1212, 0.3663, 0.8517], ["Al", 0.6272, 0.5784, 0.5151], ["Sc", 0.4125, 0.3638, 0.5256], ["O", 0.8108, 0.6498, 0.8966], ["O", 0.1272, 0.4523, 0.7017], ["O", 0.7852, 0.5526, 0.8104], ["O", 0.5577, 0.5728, 0.7051], ["Al", 0.5876, 0.601, 0.9363], ["Sc", 0.4913, 0.2357, 0.8345], ["Sc", 0.2697, 0.4765, 0.6678], ["O", 0.4036, 0.3998, 0.4661], ["O", 0.1148, 0.1269, 0.9821], ["O", 0.3856, 0.6218, 0.8328], ["O", 0.8129, 0.2887, 0.4896], ["O", 0.4418, 0.4997, 0.6357], ["O", 0.7925, 0.9409, 0.8099], ["O", 0.8883, 0.7274, 0.8189], ["O", 0.3888, 0.1798, 0.8731], ["O", 0.1525, 0.018, 0.6134], ["O", 0.7402, 0.2017, 0.6788], ["Al", 0.3814, 0.5732, 0.7836], ["O", 0.6655, 0.6678, 0.6372], ["O", 0.6593, 0.4461, 0.6623], ["O", 0.2921, 0.8692, 0.6231], ["Al", 0.851, 0.4806, 0.726], ["Sc", 0.6507, 0.5267, 0.766], ["O", 0.1006, 0.6476, 0.4728], ["Al", 0.6252, 0.208, 0.5762], ["O", 0.6414, 0.1064, 0.4689], ["Sc", 0.8651, 0.4207, 0.5196], ["Al", 0.2146, 0.2309, 0.6791], ["O", 0.0317, 0.1377, 0.4937], ["O", 0.6178, 0.7426, 0.9309], ["O", 0.0413, 0.5468, 0.8184], ["O", 0.5104, 0.8556, 0.8277], ["O", 0.5336, 0.2895, 0.6683], ["Sc", 0.809, 0.244, 0.7326], ["O", 0.7451, 0.1517, 0.7709], ["O", 0.9654, 0.4831, 0.8973], ["Sc", 0.2938, 0.0882, 0.7482], ["O", 0.4422, 0.008, 0.499], ["Sc", 0.0714, 0.1616, 0.9221], ["O", 0.6023, 0.6077, 0.9885], ["O", 0.3293, 0.3927, 0.8853], ["Al", 0.5019, 0.9412, 0.7126], ["O", 0.6088, 0.084, 0.6056], ["Sc", 0.4864, 0.5485, 0.5826], ["Al", 0.3458, 0.7409, 0.9424], ["O", 0.6705, 0.7395, 0.8478], ["O", 0.8847, 0.876, 0.8812], ["Sc", 0.344, 0.2314, 0.6038], ["Al", 0.6193, 0.8019, 0.6454], ["Al", 0.3365, 0.072, 0.9053], ["Sc", 0.6508, 0.8359, 0.7969], ["O", 0.2243, 0.002, 0.5323], ["O", 0.9349, 0.055, 0.6522], ["O", 0.4943, 0.5877, 0.8986], ["O", 0.535, 0.0737, 0.8302], ["O", 0.2952, 0.8132, 0.483], ["O", 0.5455, 0.27, 0.9539], ["Al", 0.6391, 0.3363, 0.9204], ["O", 0.5902, 0.6715, 0.5546], ["O", 0.9606, 0.2753, 0.8859], ["Sc", 0.3639, 0.3517, 0.7564], ["O", 0.282, 0.2527, 0.4996], ["O", 0.3127, 0.6012, 0.9441], ["O", 0.7428, 0.5165, 0.5372], ["O", 0.3686, 0.6643, 0.5842], ["O", 0.3882, 0.4237, 0.7047], ["O", 0.2097, 0.2594, 0.7311], ["Sc", 0.3383, 0.5473, 0.8838], ["Al", 0.151, 0.6423, 0.9359], ["O", 0.1204, 0.1545, 0.8541], ["Sc", 0.402, 0.2935, 0.9209], ["Al", 0.0261, 0.3902, 0.6725], ["O", 0.0409, 0.3085, 0.7869], ["Sc", 0.5074, 0.9899, 0.572], ["O", 0.3935, 0.6771, 0.7494], ["O", 0.1478, 0.5903, 0.9856], ["O", 0.5451, 0.8094, 0.6926], ["O", 0.2655, 0.4842, 0.7752], ["O", 0.4842, 0.2495, 0.5653], ["Al", 0.2609, 0.5685, 0.5816], ["Sc", 0.25, 0.2672, 0.8563], ["O", 0.0673, 0.2506, 0.6602], ["Sc", 0.1053, 0.4593, 0.767], ["O", 0.9041, 0.0958, 0.9165], ["O", 0.5968, 0.5854, 0.4635], ["O", 0.2904, 0.9867, 0.9498], ["O", 0.0423, 0.9153, 0.8225], ["O", 0.7716, 0.5915, 0.7143], ["Al", 0.5958, 0.047, 0.8768], ["Al", 0.0196, 0.2545, 0.8382], ["O", 0.4814, 0.0372, 0.9118], ["O", 0.9871, 0.1311, 0.5776], ["O", 0.1982, 0.2356, 0.5746], ["O", 0.649, 0.9317, 0.8995], ["O", 0.7491, 0.3985, 0.7496], ["Al", 0.0074, 0.0172, 0.6091], ["O", 0.8996, 0.6789, 0.6232], ["O", 0.4353, 0.795, 0.9767], ["O", 0.6516, 0.4714, 0.9385], ["Sc", 0.7916, 0.6223, 0.5808], ["O", 0.0131, 0.4341, 0.6235], ["O", 0.1954, 0.5737, 0.6272], ["O", 0.9893, 0.4829, 0.4893], ["Al", 0.6677, 0.7912, 0.5395], ["O", 0.3298, 0.0041, 0.7956], ["O", 0.9026, 0.3798, 0.6963], ["Al", 0.8396, 0.1851, 0.8832], ["O", 0.529, 0.4767, 0.5305], ["O", 0.3762, 0.8823, 0.5567], ["Sc", 0.1712, 0.1561, 0.5239], ["O", 0.952, 0.3212, 0.5515], ["O", 0.739, 0.8868, 0.6443], ["Sc", 0.0348, 0.5882, 0.6058], ["O", 0.4257, 0.1936, 0.7376], ["O", 0.9565, 0.8928, 0.5979], ["Al", 0.909, 0.3643, 0.9249], ["Al", 0.6738, 0.3077, 0.6523], ["Al", 0.2596, 0.9703, 0.5824], ["O", 0.1452, 0.594, 0.5544], ["O", 0.9583, 0.5404, 0.7522], ["O", 0.2073, 0.7789, 0.934], ["Al", 0.4736, 0.1734, 0.69], ["Sc", 0.7043, 0.0562, 0.6524], ["O", 0.0044, 0.6759, 0.945], ["O", 0.3442, 0.1586, 0.6637], ["O", 0.6348, 0.9305, 0.5329], ["Al", 0.9121, 0.8709, 0.8304], ["O", 0.6193, 0.6996, 0.766], ["Al", 0.3916, 0.797, 0.5978], ["O", 0.2501, 0.1927, 0.9199], ["O", 0.1671, 0.5781, 0.8901], ["O", 0.6976, 0.2979, 0.6035], ["Al", 0.0477, 0.5886, 0.5182], ["Al", 0.9301, 0.9584, 0.9197], ["O", 0.9992, 0.2904, 0.9561], ["Al", 0.7849, 0.0897, 0.8139], ["Al", 0.7075, 0.0393, 0.5095], ["Al", 0.5172, 0.6977, 0.7283], ["O", 0.5533, 0.3137, 0.8803], ["O", 0.7765, 0.2949, 0.9141], ["O", 0.1597, 0.0872, 0.6907], ["Sc", 0.2735, 0.0005, 0.6595], ["O", 0.7146, 0.7201, 0.4986], ["O", 0.2553, 0.9768, 0.8773], ["Sc", 0.1663, 0.0089, 0.8259], ["O", 0.7176, 0.1196, 0.8626], ["O", 0.8567, 0.4812, 0.9585], ["O", 0.7183, 0.1477, 0.5427], ["Al", 0.5074, 0.4435, 0.6764], ["O", 0.148, 0.094, 0.7756], ["O", 0.7713, 0.7803, 0.5739], ["Al", 0.0857, 0.2058, 0.7555], ["O", 0.5453, 0.9368, 0.7612], ["O", 0.3395, 0.456, 0.5657], ["O", 0.8387, 0.8989, 0.956], ["O", 0.4108, 0.7967, 0.901], ["Al", 0.7818, 0.6546, 0.8463], ["O", 0.8975, 0.1653, 0.8321], ["O", 0.3665, 0.0654, 0.5952], ["Al", 0.0759, 0.4945, 0.8644], ["Al", 0.9063, 0.5842, 0.9263], ["Al", 0.9228, 0.5974, 0.797], ["Sc", 0.7501, 0.8115, 0.9086], ["Sc", 0.8929, 0.1735, 0.5307], ["Al", 0.0178, 0.1251, 0.6829], ["Al", 0.4645, 0.9714, 0.8035], ["Al", 0.6803, 0.5802, 0.6768], ["O", 0.0695, 0.9725, 0.9252], ["Sc", 0.0499, 0.2804, 0.5956], ["O", 0.5599, 0.0514, 0.6852], ["O", 0.8463, 0.0269, 0.4973], ["O", 0.4948, 0.4736, 0.7784], ["O", 0.9694, 0.1726, 0.7275], ["Al", 0.1957, 0.9155, 0.9187], ["O", 0.9406, 0.5847, 0.5544], ["Al", 0.3315, 0.9231, 0.5094]]}, "definitions": "The barrier for holes is the channel's valence edge less the insulator's, and that for electrons is the insulator's conduction edge less the channel's. By our own rule, the glass's valence edge passes over one filled level for every 20 anions, which in oxides usually puts it 0.2 to 0.7 eV under the highest, and with nitrogen can put it further. Its conduction edge passes over up to as many empty levels that are spread over fewer than ten atoms.", "run_times": ["r²SCAN and HSE06 on the channel's crystal in our DFT code (8 atoms): 64 s on 16 vCPUs (AMD EPYC).", "melt, quench and vibrations of the glass with PET-MAD, 6 runs (120 atoms): 1,468 to 2,858 s each on 4 vCPUs (AMD EPYC, Intel Xeon).", "r²SCAN relaxation of the glass in our DFT code, 6 runs (120 atoms): 139 to 681 s each on 16 vCPUs (AMD EPYC).", "levels of the glass in our DFT code, once with HSE06 and twice with dielectric-dependent PBE0, 6 runs (120 atoms): 236 to 462 s each on 16 vCPUs (AMD EPYC, Intel Xeon).", "melt and quench of the insulator on the channel with PET-MAD, 10 runs (275 atoms): 734 to 2,001 s each on 16 vCPUs (AMD EPYC, Intel Xeon).", "r²SCAN relaxation of the stack in our DFT code, 10 runs (275 atoms): 296 to 465 s each on 16 vCPUs (AMD EPYC, Intel Xeon)."]}